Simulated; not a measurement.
{"formula": "TiPtSn", "space_group": "F-43m", "property": "relaxed structure and ground state", "method": {"name": "MS2", "program": "VASP 6.6.1", "in_general": "The crystal is relaxed with density functional theory in VASP, a plane-wave PAW code, using MS2, a meta-GGA functional, with spin. DFT starts from a learned potential's guess (PET-MAD or PET-OMat) where that lies near the starting structure, and from the starting structure too where the guess goes far. A few collinear magnetic orders are tried wherever a moment survives, and the relaxation keeps the starting symmetry unless such an order lowers it. All this is at 0 K, for perfectly ordered crystals, without zero-point energy, spin–orbit coupling, a Hubbard U or long-range dispersion forces. VASP gives the energies, forces and stresses, and our own optimiser moves the atoms and the cell, with the stress corrected for the finite cutoff. In our tests, runs on one structure settled in states up to 0.17 eV per atom apart, and volumes were up to 8% too small."}, "values": {"volume_Å3_per_atom": 19.49, "density_g_per_cm3": 10.27, "formation_energy_eV_per_atom": -0.886, "band_gap_eV": 0.94, "least_direct_gap_eV": 1.68, "magnetic_order": "none"}, "structure": {"cell": {"a": 6.161}, "sites": [["Ti", "4a", 0, 0, 0], ["Pt", "4c", 0.25, 0.25, 0.25], ["Sn", "4b", 0.5, 0.5, 0.5]], "relaxed_in": "MS2", "starting_structure": "a measured one from the Crystallography Open Database", "before_relaxation": {"space_group": "F-43m", "cell": {"a": 6.16}, "sites": [["Ti", "4a", 0, 0, 0], ["Pt", "4c", 0.25, 0.25, 0.25], ["Sn", "4b", 0.5, 0.5, 0.5]]}}, "measured": ["Measured at an unlisted temperature: a = 6.160 Å (Palstra et al., Journal of Magnetism and Magnetic Materials 67, 331, 1987; COD 1522660). The relaxed volume is 0.1% larger."], "notes_on_the_results": {"notes": ["Relaxed TiPtSn: space group F-43m, 3 atoms in the primitive cell, 19.49 Å³ per atom, 10.27 g/cm³", "Neighbours: Ti has 4 Pt at 2.67 Å and 6 Sn at 3.08 Å. Pt has 4 Sn at 2.67 Å and 4 Ti at 2.67 Å. Sn has 4 Pt at 2.67 Å and 6 Ti at 3.08 Å.", "Formation energy: −0.886 eV per atom, from hcp Ti (space group P6_3/mmc), fcc Pt (space group Fm-3m) and white Sn (space group I4_1/amd; MS2 puts this form 43 meV per atom lower than grey Sn).", "Magnetism: no moments survive from a start with parallel spins.", "Band gap (MS2): 0.94 eV, indirect, from Γ to X. The least direct gap is 1.68 eV, at a point near k = (0.32, 0.32, 0). Here k is in the reciprocal axes of the conventional cell."]}, "run_times": {"this_calculation": ["VASP, MS2 single point, 2 runs (3 atoms): 52 s (7×7×7 k-mesh) and 73 s (5×5×5 k-mesh, spin-polarised, light settings) on 4 vCPUs.", "The learned potential PET-OMat, finite-difference Hessian to precondition DFT's relaxation (3 atoms): 12 s on 4 vCPUs (AMD EPYC).", "VASP, MS2 relaxation (3 atoms, 5×5×5 k-mesh, 3 steps): 85 s on 4 vCPUs (AMD EPYC).", "VASP, MS2 single point with band energies (3 atoms, 7×7×7 k-mesh, bands at 103 k-points): 2.8 min on 4 vCPUs (AMD EPYC).", "Together these used 26 vCPU-minutes."]}}